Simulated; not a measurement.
{"formula": "YPtP", "space_group": "P-6m2", "property": "electric field gradients and quadrupole couplings", "method": {"name": "r²SCAN", "program": "dft", "known_error": "In our tests on 74 crystals, 83 quadrupole couplings of various elements lay typically 10% from the measured ones, and within 25% four times in five, though small ones can be far off."}, "notes": ["The gradients are for atoms at rest. Vzz is the tensor's principal value of largest size.", "Spin–orbit coupling is left out, which can move the gradients at and beside Pt. In our tests it moved some heavy elements' by next to nothing, and Bi's in Bi₂Se₃ by over half."], "caution": "Some of these results are doubtful; see the notes after them.", "structure": {"cell": {"a": 4.101, "c": 3.92}, "sites": [["Y", "1a", 0, 0, 0], ["Pt", "1d", "1/3", "2/3", 0.5], ["P", "1f", "2/3", "1/3", 0.5]], "relaxed_in": "r²SCAN", "starting_structure": "a calculated one from the Materials Project"}, "values": {"sites": {"Y": {"Vzz_1e21_V_per_m2": 0.43, "asymmetry": 0.0}, "Pt": {"Vzz_1e21_V_per_m2": null}, "P": {"Vzz_1e21_V_per_m2": -4.13, "asymmetry": 0.0, "Vzz_axis": "along c"}}}, "ground_state": {"method": "r²SCAN", "program": "dft", "energy_above_hull_meV_per_atom": 0, "magnetic_order": "none"}, "notes_on_the_results": {"notes": ["In 10²¹ V/m², Vzz comes out as +30.0 (asymmetry 0.00) at Pt. That isn't given as a value, since it's what is left of large parts that cancel, on which our codes have disagreed.", "By Löwdin's projections, P's p orbital along the axis of Vzz holds 1.42 electrons, and the two across it 1.25 each on average. These counts move charge from anions to cations, so they compare only between sites with like neighbours, and to about 0.03 electron. So small an imbalance says little about the gradient.", "At Y, a coarser mesh of k-points may change the gradient by up to a quarter, or by 0.04 × 10²¹ V/m² where it is small."]}, "run_times": {"this_property": ["r²SCAN single point with electric field gradients (3 atoms, 21,141 k-points): 7 s on 16 vCPUs (AMD EPYC).", "r²SCAN single point with electric field gradients (3 atoms, 8,400 k-points): 10 s on 4 vCPUs (AMD EPYC).", "r²SCAN single point (3 atoms, 4,352 k-points): 11 s on 4 vCPUs (AMD EPYC).", "Together these used 3.3 vCPU-minutes."]}}